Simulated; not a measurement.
{"formula": "Hf3CuO", "space_group": "Cmcm", "property": "electric field gradients and quadrupole couplings", "method": {"name": "r²SCAN", "program": "dft", "known_error": "In our tests on 74 crystals, 83 quadrupole couplings of various elements lay typically 10% from the measured ones, and within 25% four times in five, though small ones can be far off."}, "notes": ["The gradients are for atoms at rest. Vzz is the tensor's principal value of largest size. A coupling is the size of eQVzz/h, for the isotope's tabulated quadrupole moment Q (Stone, IAEA, INDC(NDS)-0833, 2021). A site's number counts its element's sites in the structure's order.", "Spin–orbit coupling is left out, which can move the gradients at and beside Hf. In our tests it moved some heavy elements' by next to nothing, and Bi's in Bi₂Se₃ by over half."], "caution": "Some of these results are doubtful; see the notes after them.", "structure": {"cell": {"a": 3.335, "b": 10.881, "c": 8.677}, "sites": [["Hf", "4c", 0, 0.0583, 0.25], ["Hf", "8f", 0, 0.3662, 0.0534], ["Cu", "4c", 0, 0.7512, 0.25], ["O", "4a", 0, 0, 0]], "relaxed_in": "r²SCAN", "starting_structure": "a calculated one from the Alexandria database"}, "values": {"sites": {"Hf1": {"Vzz_1e21_V_per_m2": -18.9, "asymmetry": 0.55, "isotope": "177Hf", "quadrupole_coupling_size_MHz": 1537, "highest_NQR_line_MHz": 319}, "Hf2": {"Vzz_1e21_V_per_m2": -7.82, "asymmetry": 0.33, "isotope": "177Hf", "quadrupole_coupling_size_MHz": 637, "highest_NQR_line_MHz": 135}, "Cu": {"Vzz_1e21_V_per_m2": 5.22, "asymmetry": 0.63, "Vzz_axis": "along a", "isotope": "63Cu", "quadrupole_coupling_size_MHz": 27.8, "highest_NQR_line_MHz": 14.8}, "O": {"Vzz_1e21_V_per_m2": 1.01, "asymmetry": 0.7, "isotope": "17O", "quadrupole_coupling_size_MHz": 0.626, "highest_NQR_line_MHz": 0.174}}}, "ground_state": {"method": "r²SCAN", "program": "dft", "energy_above_hull_meV_per_atom": 31, "magnetic_order": "none"}, "notes_on_the_results": {"notes": ["By Löwdin's projections, Cu's d orbitals hold 9.58 electrons, and dxy + dx²−y² − (dxz + dyz)/2 − dz² is −0.02, with z along the axis of Vzz. These counts move charge from anions to cations, so they compare only between sites with like neighbours, and to about 0.03 electron. A positive imbalance makes Vzz more positive, but uneven p orbitals, which aren't counted, often outweigh it.", "At Hf1, Hf2 and O, a coarser mesh of k-points may change the gradient by up to a quarter, or by 0.04 × 10²¹ V/m² where it is small."]}, "run_times": {"this_property": ["r²SCAN single point with electric field gradients, 2 runs (10 atoms): 22 s (1,176 k-points) and 41 s (2,688 k-points) on 16 vCPUs (AMD EPYC).", "r²SCAN single point (10 atoms, 600 k-points): 44 s on 4 vCPUs (AMD EPYC).", "Together these used 20 vCPU-minutes."]}}